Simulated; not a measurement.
{"formula": "Rb2LiPbCl5", "space_group": "Cmc2_1", "property": "electric field gradients and quadrupole couplings", "method": {"name": "r²SCAN+rVV10", "program": "dft", "known_error": "In our tests on 74 crystals, 83 quadrupole couplings of various elements lay typically 10% from the measured ones, and within 25% four times in five, though small ones can be far off."}, "notes": ["The gradients are for atoms at rest. Vzz is the tensor's principal value of largest size. A coupling is the size of eQVzz/h, for the isotope's tabulated quadrupole moment Q (Stone, IAEA, INDC(NDS)-0833, 2021). A site's number counts its element's sites in the structure's order.", "Spin–orbit coupling is left out, which can move the gradients at and beside Pb. In our tests it moved some heavy elements' by next to nothing, and Bi's in Bi₂Se₃ by over half.", "We haven't compared a gradient at Pb with measurement, so the known error doesn't cover it.", "The remaining notes are on the crystal's structure and ground state.", "Without spin–orbit coupling, the gap in r²SCAN+rVV10 of a halide of Tl or Pb is typically about 10% too narrow.", "With spin–orbit coupling a gap in r²SCAN+rVV10 is usually too narrow, so it needn't be nearer the real one than the gap without."], "structure": {"cell": {"a": 4.321, "b": 18.016, "c": 13.36}, "sites": [["Rb", "4a", 0, 0.1042, 0], ["Rb", "4a", 0, 0.1324, 0.3493], ["Li", "4a", 0, 0.4611, 0.264], ["Pb", "4a", 0, 0.1898, 0.6516], ["Cl", "4a", 0, 0.0251, 0.688], ["Cl", "4a", 0, 0.2887, 1.0088], ["Cl", "4a", 0, 0.3235, 0.3006], ["Cl", "4a", 0, 0.341, 0.6725], ["Cl", "4a", 0, 0.4878, 0.92]], "relaxed_in": "r²SCAN+rVV10", "starting_structure": "a calculated one from the Alexandria database"}, "values": {"sites": {"Rb1": {"Vzz_1e21_V_per_m2": -3.27, "asymmetry": 0.56, "isotope": "87Rb", "quadrupole_coupling_size_MHz": 10.6, "highest_NQR_line_MHz": 5.55}, "Rb2": {"Vzz_1e21_V_per_m2": 2.24, "asymmetry": 0.27, "isotope": "87Rb", "quadrupole_coupling_size_MHz": 7.23, "highest_NQR_line_MHz": 3.66}, "Li": {"Vzz_1e21_V_per_m2": 0.112, "asymmetry": 0.17, "isotope": "7Li", "quadrupole_coupling_size_MHz": 0.108, "highest_NQR_line_MHz": 0.054}, "Pb": {"Vzz_1e21_V_per_m2": -13.8, "asymmetry": 0.54}, "Cl1": {"Vzz_1e21_V_per_m2": -3.2, "asymmetry": 0.0, "Vzz_axis": "at 64° to its shortest bond (to Li)", "isotope": "35Cl", "quadrupole_coupling_size_MHz": 6.32, "highest_NQR_line_MHz": 3.16}, "Cl2": {"Vzz_1e21_V_per_m2": -5.75, "asymmetry": 0.37, "Vzz_axis": "at 89° to its shortest bond (to Pb)", "isotope": "35Cl", "quadrupole_coupling_size_MHz": 11.4, "highest_NQR_line_MHz": 5.81}, "Cl3": {"Vzz_1e21_V_per_m2": -3.13, "asymmetry": 0.3, "Vzz_axis": "towards a neighbouring Li", "isotope": "35Cl", "quadrupole_coupling_size_MHz": 6.18, "highest_NQR_line_MHz": 3.13}, "Cl4": {"Vzz_1e21_V_per_m2": 6.46, "asymmetry": 0.18, "Vzz_axis": "along b (towards a neighbouring Pb)", "isotope": "35Cl", "quadrupole_coupling_size_MHz": 12.8, "highest_NQR_line_MHz": 6.41}, "Cl5": {"Vzz_1e21_V_per_m2": 1.3, "asymmetry": 0.48, "Vzz_axis": "at 19° to its shortest bond (to Li)", "isotope": "35Cl", "quadrupole_coupling_size_MHz": 2.57, "highest_NQR_line_MHz": 1.33}}}, "ground_state": {"method": "r²SCAN+rVV10", "program": "dft", "energy_above_hull_meV_per_atom": 22, "magnetic_order": "none"}, "notes_on_the_results": {"notes": ["By Löwdin's projections, Cl1's p orbital along the axis of Vzz holds 1.94 electrons, and the two across it 1.88 each on average; Cl2's p orbital along the axis of Vzz holds 1.94 electrons, and the two across it 1.82 each on average; Cl4's p orbital along the axis of Vzz holds 1.77 electrons, and the two across it 1.93 each on average. These counts move charge from anions to cations, so they compare only between sites with like neighbours, and to about 0.03 electron. In our tests an imbalance of under 0.2 electron followed the gradient poorly."]}, "run_times": {"this_property": ["r²SCAN+rVV10 single point with electric field gradients (18 atoms, 80 k-points): 17 s on 16 vCPUs (Intel Xeon).", "r²SCAN+rVV10 single point (18 atoms, 80 k-points): 50 s on 16 vCPUs (Intel Xeon).", "Together these used 18 vCPU-minutes."]}}